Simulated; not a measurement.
{"formula": "CaScNpO6", "space_group": "P-31c", "property": "refractive index and optical absorption", "method": {"name": "r²SCAN with spin–orbit coupling, by independent particles, with the shift that would give HSE06's gap without the coupling, and without excitons, local fields or phonons", "program": "dft", "known_error": "In our tests it missed 15 measured gaps of compounds of Tl, Pb or Bi by 0.4 eV on average, mostly too low, and eight refractive indices were 4% too high."}, "notes": ["Each transition is smeared by 0.1 eV, which limits how well an onset is placed.", "The remaining notes are on the crystal's structure and ground state.", "Where empty 5f levels set the gap, that in r²SCAN can be far narrower than a hybrid functional's, and we haven't tested it against measurement.", "With spin–orbit coupling a gap in r²SCAN is usually too narrow, so it needn't be nearer the real one than the gap without."], "caution": "Some of these results are doubtful; see the notes after them.", "values": {"refractive_index_at_long_wavelengths": 2.07, "electronic_permittivity": 4.27, "refractive_index_at_589_nm": 2.15, "refractive_index_at_589_nm_by_polarisation": {"across c": 2.21, "along c": 2.01}, "birefringence_at_long_wavelengths": 0.183, "birefringence_at_589_nm": 0.205, "abbe_number": 15, "onset_of_direct_absorption_at_1_per_μm_eV": 2.86, "onset_above_band_gap_eV": 0.04, "onset_of_direct_absorption_at_10_per_μm_eV": 4.02, "direct_absorption_at_589_nm_per_μm": 0, "efficiency_of_an_ideal_solar_cell_0.5_μm_thick_by_direct_absorption_percent": 6.1}, "structure": {"cell": {"a": 5.515, "c": 9.615}, "sites": [["Ca", "2b", 0, 0, 0], ["Sc", "2c", "1/3", "2/3", 0.25], ["Np", "2d", "2/3", "1/3", 0.25], ["O", "12i", 0.0126, 0.3678, 0.6402]], "relaxed_in": "r²SCAN", "starting_structure": "a calculated one from the Alexandria database"}, "ground_state": {"method": "r²SCAN", "program": "dft", "energy_above_hull_meV_per_atom": 72, "magnetic_order": "none"}, "notes_on_the_results": {"notes": ["Every transition is moved up by 1.67 eV, which without the coupling would make the least direct gap 3.07 eV, as in HSE06. The coupling narrows r²SCAN's least direct gap by 0.25 eV, to 1.15 eV, which the shift makes 2.82 eV. It narrows r²SCAN's band gap by 0.25 eV, and the same change turns the 3.07 eV in HSE06 into 2.82 eV.", "The polarisations' onsets lie close together: their spread, from where one reaches 1 per μm to where all do, is 0.01 eV.", "Up to 10 eV, the mean ε₂, smoothed by 0.1 eV, has 5 peaks, of which the lowest in energy and the most prominent are 0.56 at 3.0 eV, 4.1 at 5.2 eV, 6.6 at 7.7 eV and 4.6 at 9.0 eV.", "Sunlight (AM1.5G) offers 2.9 mA/cm² above the band gap of 2.82 eV, of which a film 500 nm thick on a mirror, with no reflection at its front, absorbs 2.7. With only the radiative loss of a perfect absorber with that gap, a film's efficiency would be 6.1%. That is as uncertain as the absorption near the edge.", "Without the coupling, by the same functional and shift, absorption would reach 1 per μm at 3.20 eV, which is 0.13 eV above its band gap of 3.07 eV; the index at 589 nm would be 2.15; the Abbe number would be 18.4; a film's efficiency would be 2.7%.", "With an empty 5f shell, the real absorption can begin far under HSE06's gap. UO₃'s begins about 1 eV under it (Wei et al., Chem. Sci. 16, 6744, 2025), and uranyl salts absorb from 2.5 eV (Skrodzki et al., Sci. Rep. 8, 11629, 2018), though our HSE06 gives UO₂F₂ a gap of 5.0 eV. The shift exceeds the unshifted direct gap with the coupling, so the strength of the absorption near the edge is uncertain. r²SCAN misplaces the f levels of Np, so the transitions from or to them are unreliable."]}, "run_times": {"this_property": ["r²SCAN single point (18 atoms, 48 k-points): 10 s on 4 vCPUs (Intel Xeon).", "HSE06 single point with band energies (18 atoms, 75 k-points, bands at 4 k-points): 1.9 min on 16 vCPUs (Intel Xeon).", "r²SCAN+SOC single point with band energies (18 atoms, 48 k-points, with a search for the band edges over many further k-points): 91 s on 16 vCPUs (Intel Xeon).", "r²SCAN+SOC single point with independent-particle optics (18 atoms, 75 k-points, 4,800-point k-mesh for the optics, 198 empty bands): 72 min on 32 vCPUs (Intel Xeon).", "r²SCAN single point with independent-particle optics (18 atoms, 75 k-points, 4,800-point k-mesh for the optics, 99 empty bands): 5.7 min on 16 vCPUs (Intel Xeon).", "r²SCAN single point with independent-particle optics (18 atoms, 75 k-points, 99 empty bands, k·p interpolation between the k-points): 11 min on 4 vCPUs (Intel Xeon).", "Together these used 42 vCPU-hours."]}}